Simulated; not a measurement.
{"material": "P2₁/c MoO₂(10-1) on Cmcm Zr₃AlN(001)", "family": "joints between two conductors", "design": {"substrate": "Zr3AlN", "film": "MoO2", "fit": 1}, "method": "One abrupt interface between two stoichiometric slabs in vacuum, at 0 K, with the film strained to the substrate. Indices are on the axes of each space group's standard setting. Each crystal was relaxed beforehand in r²SCAN+rVV10 in VASP. The learned potential PET-MAD ranked its faces and endings, and with D3 chose the arrangement, and but for magnetic metals and some other magnets set the film's thinning and inner displacements and each slab's far face, which DFT holds as they are. r²SCAN+rVV10 in our DFT code (PAW, 480 eV, dipole correction) relaxed up to 6 Å on each side of the interface, and the same atoms of each slab alone, for up to three pairs of endings. The values are those of the pair with the highest work of separation less the cost of its two cuts, which is the potential's less what the bare slabs gain in DFT.", "check_against_measurements": {"summary": "The works were compared with published values for 30 pairs. The 6 pairs of solid elements, whose values rest on estimated surface energies, were 0.27 J/m² off (root mean square), but the 24 of a metal on a carbide, nitride or boride, mostly measured as liquid drops and then raised by 28% (the median by which the solid metals' calculated surface energies exceed their liquids' measured surface tensions), were 1.3 J/m² too high on average, and their differences hardly beat predicting none (1.15 against 1.26 J/m²). The work functions of 41 faces, nearly all of elements, were 0.31 eV off, and 0.11 eV too low on average. Works between other compounds, and the distance, are unchecked. About a fifth of the library was added after this comparison: most of its magnets, ordered alloys and semimetals, every crystal of over 24 atoms, and those with Pr, Nd or a noble gas.", "properties": {"work of separation": {"bar": "missed, with an error in a change of 1.18 J/m², against a bar of 0.45 and 1.44 for predicting no change", "least_change_taken_as_resolved": "1.45 J/m²"}, "contact potential": {"bar": "missed, with an error in a change of 0.41 eV, against a bar of 0.30 and 0.82 for predicting no change", "least_change_taken_as_resolved": "0.45 eV"}}}, "warnings": ["MoO₂ is taken to have no magnetic order, and so has no spin here, whether or not r²SCAN would give it a moment.", "Nothing tests how far the two crystals would react in time, or whether this interface could be grown. Other faces, endings or oxygen contents can give very different values."], "substrate": {"formula": "Zr3AlN", "space_group": "Cmcm", "lattice_lengths_A": [3.361, 11.527, 8.983], "face": "(001)", "cells_in_the_ending": 1, "outer_planes_before_relaxing": "Zr, N at 0.4 Å, Zr at 0.8 Å, ZrAl at 2.6 Å", "on_the_relaxed_bare_face": "each element's outermost atom lies at a depth of 0.0 Å for Zr, 0.2 Å for N and 2.5 Å for Al", "bare_work_function_eV": 3.52}, "film": {"formula": "MoO2", "space_group": "P2_1/c", "lattice_lengths_A": [5.534, 4.865, 5.636], "face": "(10-1)", "cells_in_the_ending": 1, "outer_planes_before_relaxing": "O₂, Mo₂ at 1.1 Å, O₂ at 2.2 Å, O₂ at 2.5 Å (the cut goes through a plane of O₃, and leaves it partly filled, with O₂)", "on_the_relaxed_bare_face": "each element's outermost atom lies at a depth of 0.0 Å for O and 1.2 Å for Mo", "note": "The lattice lengths are the unstrained crystal's, and the bare levels the strained film's.", "bare_work_function_eV": 4.75}, "fit": "2 cells of MoO₂(10-1) on 3 of Zr₃AlN(001), with [1-11] along [310], in 58.1 Å² and 105 atoms; the film is strained by +3.6% and +3.5% in the plane and −4.7% along its normal", "values": {"work_of_separation_J_per_m2": 2.99, "shortest_distance_across_A": 1.93, "contact_potential_eV": 1.23}, "standard_errors": {}, "definitions": {"work_of_separation_J_per_m2": "The energy to part the interface into two relaxed slabs, with the film still strained.", "shortest_distance_across_A": "The shortest distance between an atom of the substrate and one of the film.", "contact_potential_eV": "The film's work function less the substrate's, on the bare faces that join."}, "search": ["the learned potential PET-MAD, with D3's dispersion, relaxed 32 placings of 2 pairs of endings, and has a work of separation of 2.71 J/m² for this one", "Zr₃AlN ends, before relaxing and in one cell of its face, in Zr, N at 0.4 Å, Zr at 0.8 Å, ZrAl at 2.6 Å", "MoO₂ ends, before relaxing and in one cell of its face, in O₂, Mo₂ at 1.1 Å, O₂ at 2.2 Å, O₂ at 2.5 Å (the cut goes through a plane of O₃, and leaves it partly filled, with O₂)"], "other_endings": ["in the same DFT with Zr₃AlN ending in ZrAl, Zr at 1.9 Å, N at 2.2 Å, Zr at 2.6 Å, which ranks 0.15 J/m² behind: contact potential +0.78 eV and work of separation 2.86 J/m², with a bare work function of 3.97 eV for Zr₃AlN and O–Al nearest across (its joined cell's furthest atom, of O, moved 0.68 Å)"], "bonding": "shortest distance across 1.93 Å (O–Zr, the film's atom first); contacts within 1.17 times their covalent radii and 0.7 Å of both atoms' shortest: O–Zr 13.8 per nm² at 1.93–2.34 Å, Mo–N 1.7 per nm² at 2.28 Å", "structure": {"cell_A": [[5.042, 5.763, 0.0], [-5.042, 5.763, 0.0], [0.0, 0.0, 38.4]], "symbols": "Zr Al Zr N Zr Zr Al Zr N Zr Zr Al Zr N Zr Zr Al Zr N Zr Zr Al Zr N Zr Zr Al Zr N Zr Zr Al Zr N Zr Zr Al Zr N Zr Zr Al Zr N Zr O O Mo Mo O O O O Mo Mo O O O O Mo Mo O O O O Mo Mo O O O O Mo Mo O O O O Mo Mo O O O O Mo Mo O O O O Mo Mo O O O O Mo Mo O O O O Mo Mo O O", "substrate_atoms": 45, "positions_from_the_learned_potential_A": [[-0.0, 11.03, 7.2], [1.68, 8.63, 6.98], [-0.0, 7.24, 8.93], [-1.68, 5.75, 9.33], [-3.36, 4.29, 9.69], [1.68, 6.29, 11.54], [-0.0, 8.61, 11.56], [-3.36, 4.3, 13.4], [-1.68, 5.76, 13.78], [-0.0, 7.22, 14.17], [-0.01, 11.06, 15.98], [1.62, 8.61, 16.12], [-0.03, 7.25, 18.26], [-1.59, 5.73, 17.96], [-3.35, 4.41, 18.57], [1.68, 5.26, 7.2], [-1.68, 8.63, 6.98], [-3.36, 7.24, 8.93], [-0.0, 11.51, 9.33], [3.36, 4.29, 9.69], [-1.68, 6.29, 11.54], [1.68, 2.85, 11.56], [3.36, 4.3, 13.4], [0.0, 0.0, 13.78], [-3.36, 7.22, 14.17], [1.67, 5.29, 16.05], [-1.69, 8.62, 16.04], [-3.29, 7.26, 18.18], [4.98, 5.74, 18.16], [3.39, 4.19, 18.59], [-1.68, 5.26, 7.2], [-0.0, 2.86, 6.98], [3.36, 7.24, 8.93], [1.68, 5.75, 9.33], [-0.0, 4.29, 9.69], [-0.0, 0.53, 11.54], [-1.68, 2.85, 11.56], [-0.0, 4.3, 13.4], [1.68, 5.76, 13.78], [3.36, 7.24, 14.19], [-1.65, 5.19, 15.97], [0.05, 2.86, 16.18], [3.32, 7.22, 18.14], [1.68, 5.7, 18.38], [-0.05, 4.41, 19.15], [1.99, 7.19, 31.42], [1.41, 4.43, 31.05], [2.01, 8.59, 30.13], [1.93, 5.93, 29.97], [3.09, 4.4, 29.25], [3.12, 7.33, 29.07], [0.55, 8.69, 28.95], [0.47, 5.94, 28.79], [-0.5, 10.02, 27.83], [-0.45, 7.49, 27.69], [3.62, 5.84, 26.85], [-1.56, 3.06, 26.68], [1.0, 4.43, 26.63], [1.1, 7.4, 26.45], [2.08, 5.74, 25.57], [1.98, 3.22, 25.39], [3.01, 7.35, 24.61], [3.14, 4.51, 24.42], [0.67, 5.87, 24.21], [0.5, 8.88, 24.06], [-0.6, 1.46, 23.28], [-0.5, 4.68, 23.11], [-1.49, 3.05, 22.32], [3.24, 6.05, 22.29], [0.86, 7.37, 21.76], [0.71, 4.44, 21.23], [2.12, 8.58, 20.92], [2.04, 6.12, 20.6], [3.31, 4.56, 20.48], [-1.47, 1.68, 20.12], [-3.05, 7.19, 31.42], [-3.63, 4.43, 31.05], [2.01, 2.82, 30.13], [-3.11, 5.93, 29.97], [-1.96, 4.4, 29.25], [-1.92, 7.33, 29.07], [0.55, 2.92, 28.95], [-4.57, 5.94, 28.79], [-0.5, 4.26, 27.83], [-0.45, 1.73, 27.69], [-1.42, 5.84, 26.85], [-1.56, 8.82, 26.68], [1.0, 10.19, 26.63], [1.1, 1.64, 26.45], [-2.96, 5.74, 25.57], [1.98, 8.98, 25.39], [-2.02, 7.31, 24.55], [-1.91, 4.56, 24.39], [-4.46, 5.9, 24.26], [0.5, 3.16, 24.08], [-0.51, 7.22, 23.27], [-0.49, 10.48, 23.07], [-1.45, 8.73, 22.3], [-1.48, 6.05, 22.04], [0.87, 1.66, 21.89], [-4.07, 4.66, 21.67], [2.09, 2.94, 20.98], [-2.99, 6.19, 20.88], [-1.94, 4.46, 20.12], [-1.69, 7.8, 19.65]], "relaxed_positions_A": [[-0.0, 11.03, 7.2], [1.68, 8.63, 6.98], [-0.0, 7.24, 8.93], [-1.68, 5.75, 9.33], [-3.36, 4.29, 9.69], [1.68, 6.29, 11.54], [-0.0, 8.61, 11.56], [-3.36, 4.3, 13.4], [-1.68, 5.76, 13.78], [0.01, 7.22, 14.18], [0.03, 11.05, 15.99], [1.66, 8.63, 16.09], [-0.04, 7.24, 18.19], [-1.56, 5.72, 18.0], [-3.36, 4.42, 18.57], [1.68, 5.26, 7.2], [-1.68, 8.63, 6.98], [-3.36, 7.24, 8.93], [-0.0, 11.51, 9.33], [3.36, 4.29, 9.69], [-1.68, 6.29, 11.54], [1.68, 2.85, 11.56], [3.36, 4.3, 13.4], [0.0, 0.0, 13.78], [-3.36, 7.24, 14.18], [1.65, 5.3, 16.09], [-1.69, 8.63, 16.02], [-3.29, 7.27, 18.11], [4.98, 5.74, 18.14], [3.39, 4.19, 18.56], [-1.68, 5.26, 7.2], [-0.0, 2.86, 6.98], [3.36, 7.24, 8.93], [1.68, 5.75, 9.33], [-0.0, 4.29, 9.69], [-0.0, 0.53, 11.54], [-1.68, 2.85, 11.56], [0.0, 4.3, 13.4], [1.68, 5.76, 13.78], [3.36, 7.24, 14.19], [-1.66, 5.22, 15.99], [0.03, 2.88, 16.14], [3.34, 7.22, 18.11], [1.68, 5.72, 18.37], [-0.08, 4.39, 19.18], [1.96, 7.18, 31.4], [1.38, 4.41, 31.03], [1.98, 8.58, 30.12], [1.91, 5.92, 29.95], [3.06, 4.39, 29.23], [3.1, 7.32, 29.05], [0.52, 8.67, 28.93], [0.44, 5.93, 28.78], [-0.53, 10.01, 27.82], [-0.48, 7.48, 27.68], [3.59, 5.83, 26.83], [-1.58, 3.05, 26.66], [0.97, 4.42, 26.61], [1.07, 7.39, 26.43], [2.06, 5.73, 25.56], [1.95, 3.21, 25.37], [2.97, 7.32, 24.59], [3.1, 4.51, 24.39], [0.61, 5.88, 24.21], [0.47, 8.88, 24.04], [-0.63, 1.46, 23.26], [-0.51, 4.68, 23.08], [-1.54, 3.07, 22.33], [3.21, 6.05, 22.26], [0.79, 7.35, 21.7], [0.69, 4.45, 21.24], [2.08, 8.57, 20.93], [2.0, 6.14, 20.59], [3.25, 4.55, 20.46], [-1.51, 1.72, 20.09], [-3.08, 7.18, 31.4], [-3.66, 4.41, 31.03], [1.98, 2.81, 30.12], [-3.14, 5.92, 29.95], [-1.98, 4.39, 29.23], [-1.95, 7.32, 29.05], [0.52, 2.91, 28.93], [-4.6, 5.93, 28.78], [-0.53, 4.25, 27.82], [-0.48, 1.72, 27.68], [-1.45, 5.83, 26.83], [-1.58, 8.81, 26.66], [0.97, 10.18, 26.61], [1.07, 1.63, 26.43], [-2.99, 5.73, 25.56], [1.95, 8.97, 25.37], [-2.04, 7.29, 24.53], [-1.93, 4.55, 24.37], [-4.49, 5.91, 24.24], [0.47, 3.14, 24.06], [-0.55, 7.21, 23.25], [-0.52, 10.5, 23.04], [-1.49, 8.75, 22.29], [-1.53, 6.03, 22.02], [0.82, 1.63, 21.85], [-4.11, 4.69, 21.68], [2.08, 2.88, 21.0], [-3.04, 6.18, 20.85], [-1.96, 4.44, 20.14], [-1.71, 7.83, 19.56]], "largest_force_eV_per_A": 0.021}, "run_times": ["structure search with the learned potential PET-MAD and D3 (105 atoms): 197 s on 16 vCPUs (AMD EPYC).", "r²SCAN+rVV10 relaxation of a slab in our DFT code, 6 runs (45 to 105 atoms): 56 to 542 s each on 16 vCPUs (Intel Xeon).", "r²SCAN+rVV10 single point of a slab in our DFT code, 5 runs (45 to 105 atoms): 45 to 420 s each on 16 vCPUs (Intel Xeon)."]}